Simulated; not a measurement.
{"formula": "RbCaHgCl5", "space_group": "C2/c", "property": "electric field gradients and quadrupole couplings", "method": {"name": "r²SCAN+rVV10", "program": "dft", "known_error": "These runs use's own PAW data, which differ from the ground state's."}, "notes": ["The gradients are for atoms at rest. Vzz is the tensor's principal value of largest size. A coupling is the size of eQVzz/h, for the isotope's tabulated quadrupole moment Q (Stone, IAEA, INDC(NDS)-0833, 2021). A site's number counts its element's sites in the structure's order.", "Spin–orbit coupling is left out, which can move the gradients at and beside Hg. In our tests it moved some heavy elements' by next to nothing, and Bi's in Bi₂Se₃ by over half.", "We haven't compared a gradient at Hg with measurement, so the known error doesn't cover it.", "The remaining notes are on the crystal's structure and ground state.", "The gap of a halide in r²SCAN+rVV10 is typically 25 to 35% too narrow, by our tests."], "structure": {"cell": {"a": 8.839, "b": 12.113, "c": 9.805, "beta": 111.01}, "sites": [["Rb", "4e", 0, 0.3457, 0.25], ["Ca", "4a", 0, 0, 0], ["Hg", "4e", 0, 0.6822, 0.25], ["Cl", "4e", 0, 0.0796, 0.25], ["Cl", "8f", 0.1178, 0.2074, 0.5975], ["Cl", "8f", 0.1836, 0.4365, 0.9554]], "relaxed_in": "r²SCAN+rVV10", "starting_structure": "a calculated one from the Alexandria database"}, "values": {"sites": {"Rb": {"Vzz_1e21_V_per_m2": 3.87, "asymmetry": 0.3, "isotope": "87Rb", "quadrupole_coupling_size_MHz": 12.5, "highest_NQR_line_MHz": 6.35}, "Ca": {"Vzz_1e21_V_per_m2": -2.57, "asymmetry": 0.12, "isotope": "43Ca", "quadrupole_coupling_size_MHz": 2.54, "highest_NQR_line_MHz": 0.543}, "Hg": {"Vzz_1e21_V_per_m2": -11.3, "asymmetry": 0.72, "Vzz_axis": "along c", "isotope": "201Hg", "quadrupole_coupling_size_MHz": 106, "highest_NQR_line_MHz": 57.3}, "Cl1": {"Vzz_1e21_V_per_m2": 2.8, "asymmetry": 0.63, "isotope": "35Cl", "quadrupole_coupling_size_MHz": 5.53, "highest_NQR_line_MHz": 2.94}, "Cl2": {"Vzz_1e21_V_per_m2": 13.1, "asymmetry": 0.15, "isotope": "35Cl", "quadrupole_coupling_size_MHz": 25.9, "highest_NQR_line_MHz": 13.0}, "Cl3": {"Vzz_1e21_V_per_m2": 12.8, "asymmetry": 0.14, "isotope": "35Cl", "quadrupole_coupling_size_MHz": 25.2, "highest_NQR_line_MHz": 12.7}}}, "ground_state": {"method": "r²SCAN+rVV10", "program": "dft", "energy_above_hull_meV_per_atom": 48, "magnetic_order": "none"}, "run_times": {"this_property": ["r²SCAN+rVV10 single point with electric field gradients (16 atoms, 96 k-points): 35 s on 4 vCPUs (Intel Xeon)."]}}